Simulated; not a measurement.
{"title": "an adsorbed AuCl taking Cl from the terrace, and leaving as AuCl₂, on Au(111) with 4 Cl on the cell's terrace", "sort": "a metal adatom's uptake of a ligand, and its desorption", "process": "chemical etching, by neutral molecules or atoms in a vacuum, with no ions, light or solvent", "equation": "*AuCl + *Cl → AuCl₂(g)", "notation": "A star marks an atom or group that is bound to the metal, and (g) one molecule in the gas. The adatom is written with every ligand that touches it, whether or not that also touches the terrace.", "surface": "Au(111), with one Au adatom as *AuCl, and 4 further Cl on the terrace in each cell (3.4 per nm²). A learned potential relaxed 240 arrangements, and DFT 3 of the lowest that have just those ligands on the adatom, a further Cl near it and a whole terrace. The lowest that kept those ligands and the terrace in DFT began the search for paths. But the energies count from a form that r²SCAN+rVV10 puts about 0.05 eV lower. It came from a later check, which compared the minima that DFT had already met with any new ones that a learned potential proposed and DFT relaxed, with the further Cl at any distance. Another may be lower still.", "series": [{"series": "A metal's adatom takes a ligand from the terrace and desorbs (the element that it takes: Cl; the atoms of that element that it already has: 1; its other ligands, which are O atoms: 0; the atoms of that element on the cell's terrace: 4)", "what_changes": "the metal and its face", "here": "Au on Au(111)"}, {"series": "A metal's adatom takes a ligand from the terrace and desorbs (the metal and its face: Au on Au(111); the atoms of that element that it already has: 1; its other ligands, which are O atoms: 0; the atoms of that element on the cell's terrace: 4)", "what_changes": "the element that it takes", "here": "Cl"}, {"series": "A metal's adatom takes a ligand from the terrace and desorbs (the metal and its face: Au on Au(111); the element that it takes: Cl; its other ligands, which are O atoms: 0; the atoms of that element on the cell's terrace: 4)", "what_changes": "the atoms of that element that it already has", "here": 1}, {"series": "A metal's adatom takes a ligand from the terrace and desorbs (the metal and its face: Au on Au(111); the element that it takes: Cl; the atoms of that element that it already has: 1; its other ligands, which are O atoms: 0)", "what_changes": "the atoms of that element on the cell's terrace", "here": 4}], "method": {"slab": "The slab was cut from the bulk crystal, with 4 atomic layers. The lowest 2 are held at the bulk's places. For this record DFT relaxed all but the 32 held atoms of the slab's 70 (Au₆₅Cl₅), in a periodic cell of 11.60 by 11.60 Å at 120° (1.16 nm²) that is 25 Å high.", "dft": "Plane-wave PAW DFT, with a cutoff of 510 eV (around which the plane waves fade out), a 4×4 mesh of k-points shifted from Γ by 0.5 and 0.5 of a step, Gaussian smearing of 0.2 eV and a dipole correction. Each gas is one molecule in a box, at the same cutoff. Structures were converged on r²SCAN+rVV10's own forces, to 0.03 eV/Å unless a doubt says otherwise, by our optimiser, in which a learned potential only chooses the next point. Each energy is then a single point with a search for lower electronic states, magnetic ones included. The values in rev-vdW-DF2 and RPBE are such single points on r²SCAN+rVV10's structures, and not those methods' own minima or saddles. RPBE has no dispersion term, so can put a state that dispersion binds, as it does a large adsorbed molecule, far too high.", "search": "Paths were searched with the potential PET-MAD (PET-MAD-S 1.6, learned from r²SCAN without spin), with D3(BJ) added. From 2 choices of reacting atoms it relaxed 380 poses with the bonds half made, tried to climb from 15 of them to saddles, and drove the bonds from 40 other starts, and found 40 paths, repeats included. The choices were of these sorts: with Cl pulled along the terrace; with Cl pulled off the terrace. 5 of the lowest paths were then tried in DFT. Each saddle has a negative curvature in DFT, and was followed down on both sides. A lower path, or another reaction altogether, may exist. Beside those counts, a second search from 52 new starts, with another learned potential, offered DFT two further paths. The path from those searches leaves out a move of over 1 Å on the terrace. So a learned potential tried 262 hops, turns and uptakes, in search of a whole route, with any minima that the terrace's symmetry or an exchange of like atoms relates taken as one. DFT sized 1 route, by a few steps of relaxation at new minima, and across the proposed modes of new saddles. The record gives the best that DFT then followed, with each saddle converged and followed down on both sides. Not every saddle's vibrations were calculated, and at those without, only a few directions were tested for a second negative curvature.", "zero_point_terms": "They are harmonic, from the vibrations of 9 atoms at and around the reacting bonds, with all the others held.", "warnings": "The optimiser's points go through the program's interface for dynamics, which can warn of a trajectory's energy whenever the search jumps to an unrelated structure. A real change of electronic state at a given structure shows against its single point, and is then listed as a doubt."}, "known_errors": ["This sort of step hasn't been checked against measurements. In a related check of 14 measured bonds of H, O, Cl and I atoms to metals, r²SCAN+rVV10 overbound by a mean 12% (28% in the four with a halogen), where RPBE erred by 5%.", "In 25 such steps whose site and path were searched again, from other seeds and harder, the barrier moved by a mean 0.09 eV (16%). It fell by 0.1 to 0.2 eV in four, and rose by 0.1 to 0.5 eV in six. ", "Energies are electronic ones, extrapolated to no smearing, with no zero-point, thermal or entropy terms and no spin–orbit coupling. They hold for this slab and coverage, and the slab's size wasn't varied for this case.", "The adatom stands for one that a step edge, an ion or earlier etching has supplied, and the cost of making it isn't included. Real metals often etch through a thicker reacted layer, or as dimers and trimers, which weren't calculated."], "doubts": ["The leaving molecule has an open shell, for which semilocal DFT without spin–orbit coupling is less sure. That bears only on the energies to the gas.", "The slab lacks the real face's herringbone reconstruction.", "Some of these results are doubtful; see the notes after them."], "reacting_bonds": {"mechanism_searched": "The adatom binds one more Cl, which may also stay bound to the terrace. The path ends at the adsorbed AuCl₂, if that has a minimum, and the desorption is then given only as an energy.", "bonds_to_form": ["Au65–Cl67"], "bonds_free_to_break_or_stay": ["Au54–Cl67", "Au58–Cl67"]}, "outcome": "6 saddles were found on the path. The step's largest rise is from the path's end to the products apart. At the barrier's saddle another adsorbed Cl moves most. The new bond forms over another saddle than the barrier's, which r²SCAN+rVV10 puts at +0.08 eV from the surface before the step. At the path's end the new ligand is on 1 terrace atom.", "values": [{"quantity": "barrier", "definition": "The energy of saddle 5 less that of the surface before the step. It's the path's largest rise from a minimum to a later saddle. Each method takes its own largest such value, among the sound states that it calculated, so in RPBE it's from the surface before the step to saddle 4.", "eV": {"r²SCAN+rVV10": 0.12, "rev-vdW-DF2": 0.13, "RPBE": 0.33}, "agreement": "The slab's 2 methods with dispersion span 0.01 eV, or 8% of r²SCAN+rVV10's value."}, {"quantity": "reverse barrier", "definition": "The energy of saddle 5 less that of the path's end. It's the largest such rise on the way back from the path's end, from a minimum that has the new bond, and before any clearly lower one that lacks it. Each method takes its own largest such value, among the sound states that it calculated, so in RPBE it's from the path's end to saddle 4.", "eV": {"r²SCAN+rVV10": 0.59, "rev-vdW-DF2": 0.59, "RPBE": 0.73}, "agreement": "The slab's 2 methods with dispersion span 0.00 eV, or 0% of r²SCAN+rVV10's value."}, {"quantity": "largest rise", "definition": "Each method's own largest rise from one state to a later one, between the reactants and the products, among the states that it calculated. In r²SCAN+rVV10 it's from the path's end to the products apart.", "eV": {"r²SCAN+rVV10": 2.8, "rev-vdW-DF2": 2.34, "RPBE": 1.08}, "agreement": "The slab's 2 methods with dispersion span 0.46 eV, or 16% of r²SCAN+rVV10's value.", "zero_point_term_to_add_eV": {"r²SCAN+rVV10": -0.02}}, {"quantity": "reaction energy", "definition": "The energy of the products apart less that of the surface before the step. It's negative where the step releases energy. The surface after is the lowest of 3 relaxed forms.", "eV": {"r²SCAN+rVV10": 2.33, "rev-vdW-DF2": 1.88, "RPBE": 0.67}, "agreement": "The slab's 2 methods with dispersion agree on the sign, and span 0.45 eV, or 19% of r²SCAN+rVV10's value. RPBE, without dispersion, has the same sign as r²SCAN+rVV10.", "zero_point_term_to_add_eV": {"r²SCAN+rVV10": -0.01}}, {"quantity": "reaction energy before anything leaves", "definition": "The energy of the path's end less that of the surface before the step. The path's end may not be the adsorbed product's lowest form.", "eV": {"r²SCAN+rVV10": -0.47, "rev-vdW-DF2": -0.46, "RPBE": -0.4}, "agreement": "The slab's 2 methods with dispersion agree on the sign, and span 0.01 eV, or 2% of r²SCAN+rVV10's value. RPBE, without dispersion, has the same sign as r²SCAN+rVV10.", "zero_point_term_to_add_eV": {"r²SCAN+rVV10": 0.01}}, {"quantity": "desorption energy of what leaves", "definition": "The energy of the products apart less that of the path's end. It includes the surface's relaxation afterwards, and no barrier to it was searched for. The path's end may not be the adsorbed product's lowest form.", "eV": {"r²SCAN+rVV10": 2.8, "rev-vdW-DF2": 2.34, "RPBE": 1.08}, "agreement": "The slab's 2 methods with dispersion agree on the sign, and span 0.46 eV, or 16% of r²SCAN+rVV10's value. RPBE, without dispersion, has the same sign as r²SCAN+rVV10.", "zero_point_term_to_add_eV": {"r²SCAN+rVV10": -0.02}}, {"quantity": "reaction energy to the lowest adsorbed product found", "definition": "The energy of the lowest adsorbed product of a separate search, to which no path is given, less that of the surface before the step. In it the adatom is on 2 terrace atoms, and has Cl at 2.29 Å (on 1 terrace atom) and Cl at 2.29 Å (on 1 terrace atom).", "eV": {"r²SCAN+rVV10": -0.6, "rev-vdW-DF2": -0.59, "RPBE": -0.47}, "agreement": "The slab's 2 methods with dispersion agree on the sign, and span 0.01 eV, or 2% of r²SCAN+rVV10's value. RPBE, without dispersion, has the same sign as r²SCAN+rVV10."}, {"quantity": "desorption energy from the lowest adsorbed product found", "definition": "The energy of the products apart less that of this adsorbed product. No barrier to it was searched for.", "eV": {"r²SCAN+rVV10": 2.93, "rev-vdW-DF2": 2.47, "RPBE": 1.14}, "agreement": "The slab's 2 methods with dispersion agree on the sign, and span 0.46 eV, or 16% of r²SCAN+rVV10's value. RPBE, without dispersion, has the same sign as r²SCAN+rVV10."}], "notes": ["In the surface after the step the other adsorbed Cl atoms are in the lowest arrangement that was relaxed for this record, so the energies to the gas include their rearranging.", "No rate is given, since the barrier or the vibrations that were calculated don't support one.", "rev-vdW-DF2's values are less sure, since the program warned of the leaving gas (fractionally occupied shell)."], "states": {"about": "All of these are r²SCAN+rVV10's, unless a key names another method. An atom's number is its place in the cell, and a bonded neighbour is any atom within about 1.3 times the sum of the covalent radii, which at a saddle can be a mere contact. Energies count from the surface before the step, with any arriving gas far away. An imaginary wavenumber is from DFT's curvature along a direction that the optimiser's model gave, so its size is a lower limit. Atoms' moments are Hirshfeld's. Where a molecule has no bound empty level, its LUMO is a state of its box. A d band's centre is taken from 10 eV below the Fermi level to 5 eV above. The dipole is the whole cell's, and is positive where its positive end is on top.", "in_order": [{"state": "the surface before the step", "is": "a minimum", "energy_eV": 0.0, "lengths_Å": {"Au65–Cl67": 4.68, "Au54–Cl67": 2.53, "Au58–Cl67": 4.15}, "bonded_neighbours_Å": {"Au54": "Cl67 2.53, 8 Au at 2.80 to 2.98", "Au58": "Cl70 2.53, 9 Au at 2.80 to 3.12", "Au65": "Cl66 2.24, Au49 2.69, Au53 2.70, Au52 2.70", "Cl67": "Au54 2.53, Au55 2.56"}, "bader_charges_e": {"Au54": 0.13, "Au58": 0.12, "Au65": 0.2, "Cl67": -0.39}, "work_function_eV": 6.57, "d_band_centres_from_the_fermi_level_eV": {"Au54": -3.81, "Au58": -3.83, "Au65": -3.09}, "dipole_e_Å": -0.85}, {"state": "the path's start", "is": "a minimum", "energy_eV": 0.0, "lengths_Å": {"Au65–Cl67": 4.68, "Au54–Cl67": 2.53, "Au58–Cl67": 4.15}}, {"state": "saddle 1", "is": "a saddle", "energy_eV": 0.03, "lengths_Å": {"Au65–Cl67": 4.93, "Au54–Cl67": 2.59, "Au58–Cl67": 3.94}, "angles_deg": {"Au54–Cl67–Au65": 49, "Au58–Cl67–Au65": 65}, "imaginary_wavenumber_per_cm": 26, "bonded_neighbours_Å": {"Au54": "Cl67 2.59, 8 Au at 2.80 to 3.10", "Au58": "Cl70 2.55, 9 Au at 2.81 to 3.12", "Au65": "Cl66 2.24, Au53 2.70, Au49 2.70, Au52 2.70", "Cl67": "Au55 2.55, Au54 2.59, Au59 2.68"}, "bader_charges_e": {"Au54": 0.12, "Au58": 0.12, "Au65": 0.21, "Cl67": -0.38}, "work_function_eV": 6.62, "dipole_e_Å": -0.88, "other_bonds_since_the_reactants": "Au61–Cl69 parted"}, {"state": "intermediate 1", "is": "a minimum", "energy_eV": -0.01, "lengths_Å": {"Au65–Cl67": 4.93, "Au54–Cl67": 2.57, "Au58–Cl67": 3.95}, "other_bonds_since_the_reactants": "Au51–Cl69 formed, and Au61–Cl69 parted"}, {"state": "saddle 2", "is": "a saddle", "energy_eV": 0.05, "lengths_Å": {"Au65–Cl67": 5.06, "Au54–Cl67": 2.63, "Au58–Cl67": 3.73}, "angles_deg": {"Au54–Cl67–Au65": 48, "Au58–Cl67–Au65": 65}, "imaginary_wavenumber_per_cm": 27, "bonded_neighbours_Å": {"Au54": "Cl67 2.63, Au49 2.80, Au37 2.80, Au53 2.83, Au58 2.85, Au50 2.87, Au38 2.90, Au42 2.92", "Au58": "Cl70 2.51, 9 Au at 2.81 to 2.98", "Au65": "Cl66 2.24, Au49 2.69, Au52 2.69, Au53 2.71", "Cl67": "Au59 2.56, Au55 2.61, Au54 2.63"}, "bader_charges_e": {"Au54": 0.11, "Au58": 0.13, "Au65": 0.21, "Cl67": -0.38}, "work_function_eV": 6.62, "dipole_e_Å": -0.88, "other_bonds_since_the_reactants": "Au51–Cl69, Au61–Cl68 and Au62–Cl70 formed, and Au61–Cl69, Au62–Cl69 and Au63–Cl70 parted"}, {"state": "intermediate 2", "is": "a minimum", "energy_eV": -0.02, "lengths_Å": {"Au65–Cl67": 4.95, "Au54–Cl67": 2.62, "Au58–Cl67": 3.76}, "other_bonds_since_the_reactants": "Au51–Cl69, Au57–Cl70, Au61–Cl68 and Au62–Cl70 formed, and Au61–Cl69 and Au63–Cl70 parted"}, {"state": "saddle 3", "is": "a saddle", "energy_eV": 0.09, "lengths_Å": {"Au65–Cl67": 5.07, "Au54–Cl67": 2.63, "Au58–Cl67": 3.76}, "angles_deg": {"Au54–Cl67–Au65": 47, "Au58–Cl67–Au65": 64}, "imaginary_wavenumber_per_cm": 35, "bonded_neighbours_Å": {"Au54": "Cl67 2.63, Au53 2.80, Au49 2.81, Au37 2.81, Au50 2.84, Au58 2.85, Au38 2.93, Au42 2.95", "Au58": "Cl70 2.61, 8 Au at 2.79 to 3.00", "Au65": "Cl66 2.29, Au49 2.67, Au53 2.68, Au52 2.69", "Cl67": "Au59 2.60, Au55 2.62, Au54 2.63"}, "bader_charges_e": {"Au54": 0.11, "Au58": 0.11, "Au65": 0.22, "Cl67": -0.39}, "work_function_eV": 6.29, "dipole_e_Å": -0.67, "other_bonds_since_the_reactants": "Au51–Cl69, Au57–Cl70, Au61–Cl68 and Au62–Cl70 formed, and Au61–Cl69 and Au63–Cl70 parted"}, {"state": "intermediate 3", "is": "a minimum", "energy_eV": 0.03, "lengths_Å": {"Au65–Cl67": 5.21, "Au54–Cl67": 2.66, "Au58–Cl67": 3.78}, "other_bonds_since_the_reactants": "Au51–Cl69, Au56–Cl66, Au57–Cl70, Au61–Cl68 and Au62–Cl70 formed, and Au61–Cl69 and Au63–Cl70 parted"}, {"state": "saddle 4", "is": "a saddle", "energy_eV": 0.08, "lengths_Å": {"Au65–Cl67": 4.91, "Au54–Cl67": 2.59, "Au58–Cl67": 3.45}, "angles_deg": {"Au54–Cl67–Au65": 52, "Au58–Cl67–Au65": 68}, "imaginary_wavenumber_per_cm": 33, "bonded_neighbours_Å": {"Au54": "Cl67 2.59, 8 Au at 2.81 to 3.01", "Au58": "Cl70 2.65, 9 Au at 2.80 to 3.09", "Au65": "Cl66 2.40, Au53 2.67, Au52 2.67, Au49 2.68", "Cl67": "Au59 2.54, Au54 2.59"}, "bader_charges_e": {"Au54": 0.11, "Au58": 0.12, "Au65": 0.19, "Cl67": -0.41}, "work_function_eV": 6.0, "dipole_e_Å": -0.48, "other_bonds_since_the_reactants": "Au51–Cl69, Au56–Cl66, Au57–Cl70, Au61–Cl68 and Au62–Cl70 formed, and Au61–Cl69, Au62–Cl69 and Au63–Cl70 parted"}, {"state": "intermediate 4", "is": "a minimum", "energy_eV": 0.07, "lengths_Å": {"Au65–Cl67": 4.71, "Au54–Cl67": 2.58, "Au58–Cl67": 3.21}, "other_bonds_since_the_reactants": "Au51–Cl69, Au55–Cl69, Au56–Cl66, Au57–Cl70, Au61–Cl68 and Au62–Cl70 formed, and Au55–Cl67, Au61–Cl69, Au62–Cl69 and Au63–Cl70 parted"}, {"state": "saddle 5", "is": "a saddle", "energy_eV": 0.12, "lengths_Å": {"Au65–Cl67": 4.46, "Au54–Cl67": 2.63, "Au58–Cl67": 2.73}, "angles_deg": {"Au54–Cl67–Au65": 63, "Au58–Cl67–Au65": 81}, "imaginary_wavenumber_per_cm": 22, "bonded_neighbours_Å": {"Au54": "Cl67 2.63, 9 Au at 2.84 to 3.03", "Au58": "Cl67 2.73, 9 Au at 2.81 to 3.01", "Au65": "Cl66 2.40, Au53 2.67, Au52 2.67, Au49 2.68", "Cl67": "Au54 2.63, Au59 2.67, Au58 2.73"}, "bader_charges_e": {"Au54": 0.11, "Au58": 0.12, "Au65": 0.2, "Cl67": -0.42}, "work_function_eV": 6.04, "dipole_e_Å": -0.51, "other_bonds_since_the_reactants": "Au51–Cl69, Au55–Cl69, Au56–Cl66, Au57–Cl70 and Au62–Cl70 formed, and Au55–Cl67, Au58–Cl70, Au61–Cl69, Au62–Cl69 and Au63–Cl70 parted"}, {"state": "intermediate 5", "is": "a minimum", "energy_eV": 0.04, "lengths_Å": {"Au65–Cl67": 3.59, "Au54–Cl67": 2.57, "Au58–Cl67": 2.58}, "other_bonds_since_the_reactants": "Au51–Cl69, Au55–Cl69, Au56–Cl66, Au57–Cl70, Au61–Cl70 and Au62–Cl70 formed, and Au55–Cl67, Au58–Cl70, Au61–Cl69, Au62–Cl69 and Au63–Cl70 parted"}, {"state": "saddle 6", "is": "a saddle", "energy_eV": 0.08, "lengths_Å": {"Au65–Cl67": 3.02, "Au54–Cl67": 2.51, "Au58–Cl67": 2.98}, "angles_deg": {"Au54–Cl67–Au65": 89, "Au58–Cl67–Au65": 103}, "imaginary_wavenumber_per_cm": 58, "bonded_neighbours_Å": {"Au54": "Cl67 2.51, 9 Au at 2.83 to 3.03", "Au58": "9 Au at 2.81 to 3.03", "Au65": "Cl66 2.44, Au53 2.65, Au52 2.68, Au49 2.68", "Cl67": "Au54 2.51"}, "bader_charges_e": {"Au54": 0.13, "Au58": 0.07, "Au65": 0.24, "Cl67": -0.44}, "work_function_eV": 6.05, "dipole_e_Å": -0.52, "other_bonds_since_the_reactants": "Au51–Cl69, Au55–Cl69, Au56–Cl66, Au57–Cl70, Au61–Cl70 and Au62–Cl70 formed, and Au55–Cl67, Au58–Cl70, Au61–Cl69, Au62–Cl69 and Au63–Cl70 parted"}, {"state": "the path's end", "is": "a minimum", "energy_eV": -0.47, "lengths_Å": {"Au65–Cl67": 2.29, "Au54–Cl67": 2.75, "Au58–Cl67": 3.42}, "bonded_neighbours_Å": {"Au54": "Cl67 2.75, 9 Au at 2.86 to 2.93", "Au58": "9 Au at 2.79 to 2.93", "Au65": "Cl67 2.29, Cl66 2.29, Au53 2.71", "Cl67": "Au65 2.29, Au54 2.75"}, "bader_charges_e": {"Au54": 0.09, "Au58": 0.03, "Au65": 0.39, "Cl67": -0.39}, "work_function_eV": 5.9, "dipole_e_Å": -0.41, "other_bonds_since_the_reactants": "Au51–Cl69, Au55–Cl69, Au56–Cl66, Au61–Cl70 and Au62–Cl70 formed, and Au49–Au65, Au52–Au65, Au55–Cl67, Au58–Cl70, Au61–Cl69, Au62–Cl69 and Au63–Cl70 parted"}, {"state": "the surface after the step", "is": "a minimum", "bonded_neighbours_Å": {"Au54": "9 Au at 2.80 to 2.99", "Au58": "9 Au at 2.77 to 2.96"}, "bader_charges_e": {"Au54": -0.01, "Au58": -0.01}, "work_function_eV": 5.73, "dipole_e_Å": -0.3}, {"state": "the leaving gas", "is": "a molecule of AuCl₂", "lengths_Å": {"Au65–Cl67": 2.2}, "bonded_neighbours_Å": {"Au65": "Cl66 2.20, Cl67 2.20", "Cl67": "Au65 2.20"}, "bader_charges_e": {"Au65": 0.54, "Cl67": -0.27}, "moments_muB": {"molecule": 1.0, "Au65": 0.34, "Cl66": 0.33, "Cl67": 0.33}, "homo_lumo_gap_eV": {"r²SCAN+rVV10": 0.26}}]}, "structures": {"about": "Positions in Å of the reacting groups and the atoms that hold them, with the vacuum along +z. The minima and saddles are r²SCAN+rVV10's. The slab is periodic in its plane, so two bonded atoms may be printed a cell apart.", "the path's start": "Au49 -0.05 6.73 13.04; Au52 1.52 4.17 13.13; Au53 2.94 6.64 13.13; Au54 1.49 9.07 13.09; Au55 5.69 1.77 13.12; Au56 4.30 4.21 13.14; Au58 4.35 9.08 13.11; Au59 2.91 11.69 13.01; Au65 1.36 5.91 15.19; Cl66 1.01 6.12 17.39; Cl67 1.01 10.58 15.06", "saddle 1": "Au49 -0.06 6.72 13.08; Au52 1.50 4.20 13.13; Au53 2.96 6.66 13.12; Au54 1.49 9.06 13.06; Au55 5.67 1.81 13.10; Au56 4.32 4.24 13.14; Au58 4.35 9.10 13.10; Au59 2.97 11.79 13.01; Au65 1.41 5.92 15.20; Cl66 1.22 6.14 17.42; Cl67 1.34 10.84 14.93", "saddle 2": "Au49 -0.05 6.68 13.09; Au52 1.47 4.18 13.11; Au53 2.94 6.68 13.12; Au54 1.42 9.06 13.06; Au55 5.69 1.77 13.05; Au56 4.30 4.24 13.10; Au58 4.26 9.22 13.06; Au59 3.03 11.84 13.07; Au65 1.41 5.88 15.20; Cl66 1.32 5.96 17.44; Cl67 1.50 10.93 14.90", "saddle 3": "Au49 -0.03 6.64 13.20; Au52 1.42 4.12 13.03; Au53 2.99 6.72 12.96; Au54 1.42 9.04 13.09; Au55 5.67 1.73 13.07; Au56 4.27 4.19 13.12; Au58 4.26 9.29 13.05; Au59 3.01 11.82 13.10; Au65 1.65 5.82 15.10; Cl66 3.35 5.06 16.44; Cl67 1.45 10.89 14.96", "saddle 4": "Au49 0.01 6.63 13.28; Au52 1.40 4.09 12.97; Au53 3.01 6.76 12.92; Au54 1.43 9.08 13.09; Au55 5.80 1.68 13.07; Au56 4.31 4.16 13.16; Au58 4.32 9.28 13.02; Au59 3.00 11.80 13.13; Au65 1.80 5.71 15.06; Cl66 3.82 4.62 15.75; Cl67 1.93 10.62 15.11", "saddle 5": "Au49 0.02 6.66 13.28; Au52 1.42 4.09 12.96; Au53 2.99 6.80 12.94; Au54 1.41 9.16 13.05; Au55 5.91 1.72 13.08; Au56 4.32 4.19 13.16; Au58 4.42 9.24 13.03; Au59 2.97 11.76 13.06; Au65 1.79 5.71 15.06; Cl66 3.81 4.61 15.74; Cl67 2.82 10.05 15.09", "saddle 6": "Au49 -0.02 6.68 13.19; Au52 1.38 4.10 13.04; Au53 2.99 6.79 12.86; Au54 1.36 9.21 13.10; Au55 5.86 1.75 13.06; Au56 4.27 4.19 13.16; Au58 4.40 9.24 13.13; Au59 2.92 11.63 13.08; Au65 1.76 5.86 15.03; Cl66 3.78 4.67 15.70; Cl67 2.43 8.79 15.32", "the path's end": "Au49 0.01 6.65 13.09; Au52 1.40 4.20 13.11; Au53 2.83 6.68 12.97; Au54 1.42 9.17 13.11; Au55 5.89 1.72 13.05; Au56 4.25 4.18 13.11; Au58 4.34 9.20 13.08; Au59 2.93 11.61 13.10; Au65 3.31 6.86 15.63; Cl66 4.32 4.81 15.71; Cl67 2.20 8.86 15.73"}, "notes_on_the_results": {"doubts": ["By saddle 1, Au61–Cl69 parted too. The equation doesn't show that, and the energies include it.", "By intermediate 1, Au51–Cl69 formed too. The equation doesn't show that, and the energies include it.", "By saddle 2, Au61–Cl68 formed too. The equation doesn't show that, and the energies include it.", "By the path's end, Au61–Cl70 formed too. The equation doesn't show that, and the energies include it.", "At saddle 5 none of the step's own bonds is clearly forming or breaking: each is either well beyond a bond's length or little changed by the unstable mode, in which Cl70 moves most. So it's either a very loose saddle or that of another motion on the way, such as a group's turning. Values that rest on it are this path's, and a better path may lie lower."]}, "run_times": ["search for an adatom's site with the learned potential PET-MAD and D3(BJ), 2 runs (70 atoms): 523 to 611 s each on 16 vCPUs (AMD EPYC, Intel Xeon).", "r²SCAN+rVV10 relaxation, with the learned potential PET-MAD choosing the steps, 13 runs (67 to 70 atoms): 198 to 1,107 s each on 16 vCPUs (AMD EPYC, AMD EPYC 9755, Intel Xeon, Intel Xeon 6975P-C).", "r²SCAN+rVV10 single point, with a search for lower electronic states, 29 runs (67 to 70 atoms): 530 to 1,788 s each on 16 vCPUs (AMD EPYC, AMD EPYC 9755, AMD EPYC 9R45, Intel Xeon, Intel Xeon 6975P-C).", "r²SCAN+rVV10 relaxations of a molecule in the DFT code, from several shapes and spins (3 atoms): 1,395 s on 8 vCPUs (AMD EPYC).", "starts for a second search with the learned potential PET-MAD and D3(BJ), 2 runs (70 atoms): 307 to 324 s each on 8 vCPUs (AMD EPYC).", "searches for saddles and their ends with a learned potential, and not DFT, 7 runs (70 atoms): 19 to 102 s each on one shared H100.", "single points on a second search's paths with the learned potential PET-MAD and D3(BJ), 2 runs (70 atoms): 37 to 43 s each on 4 vCPUs (AMD EPYC).", "search for the step's paths with the learned potential PET-MAD and D3(BJ), 2 runs (70 atoms): 1,307 to 1,646 s each on 16 vCPUs (AMD EPYC, Intel Xeon).", "r²SCAN+rVV10 search for saddles and their ends in the DFT code, with the learned potential PET-MAD choosing the steps, 2 runs (70 atoms): 8,748 to 13,935 s each on 16 vCPUs (Intel Xeon, Intel Xeon 6975P-C).", "relaxations with the learned potential PET-MAD and D3(BJ) (67 atoms): 231 s on 8 vCPUs (Intel Xeon).", "r²SCAN+rVV10 relaxation of a molecule in the DFT code, with the learned potential PET-MAD choosing the steps, 2 runs (3 atoms): 200 to 245 s each on 8 vCPUs (AMD EPYC, Intel Xeon).", "r²SCAN+rVV10 single point of a molecule in the DFT code, with a search for lower electronic states, 2 runs (3 atoms): 51 to 177 s each on 8 vCPUs (AMD EPYC, Intel Xeon).", "rev-vdW-DF2 single point of a molecule in the DFT code, with a search for lower electronic states (3 atoms): 88 s on 8 vCPUs (Intel Xeon).", "RPBE single point of a molecule in the DFT code, with a search for lower electronic states (3 atoms): 83 s on 8 vCPUs (Intel Xeon).", "rev-vdW-DF2 single point, with a search for lower electronic states, 2 runs (70 atoms): 541 to 848 s each on 16 vCPUs (AMD EPYC, AMD EPYC 9755).", "RPBE single point, with a search for lower electronic states, 2 runs (70 atoms): 525 to 719 s each on 16 vCPUs (AMD EPYC 9755, Intel Xeon).", "rev-vdW-DF2 single points on 4 structures in the DFT code, with a search for lower electronic states (70 atoms): 3,754 s on 16 vCPUs (Intel Xeon).", "RPBE single points on 4 structures in the DFT code, with a search for lower electronic states (70 atoms): 1,250 s on 16 vCPUs (AMD EPYC).", "r²SCAN+rVV10 force constants by finite differences in the DFT code, 7 runs (67 to 70 atoms): 2,508 to 6,555 s each on 16 vCPUs (AMD EPYC, AMD EPYC 9755, Intel Xeon, Intel Xeon 6975P-C).", "r²SCAN+rVV10 force constants by finite differences in the DFT code (3 atoms): 716 s on 8 vCPUs (AMD EPYC).", "relaxations with a learned potential, and not DFT (70 atoms): 1 s on one shared H100.", "r²SCAN+rVV10 rough relaxation of a proposed minimum in the DFT code, with the learned potential PET-MAD choosing the steps, 5 runs (70 atoms): 195 to 314 s each on 16 vCPUs (AMD EPYC 9755, Intel Xeon 6975P-C).", "r²SCAN+rVV10 rough relaxation of a proposed saddle across its mode in the DFT code, with the learned potential PET-MAD choosing the steps, 5 runs (70 atoms): 201 to 332 s each on 16 vCPUs (AMD EPYC 9755, Intel Xeon 6975P-C, Intel Xeon Platinum 8488C).", "rev-vdW-DF2 single points on 8 structures in the DFT code, with a search for lower electronic states (70 atoms): 6,424 s on 16 vCPUs (AMD EPYC 9755).", "RPBE single points on 8 structures in the DFT code, with a search for lower electronic states (70 atoms): 5,394 s on 16 vCPUs (AMD EPYC 9755)."]}